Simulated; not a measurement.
{"formula": "PbCdF4", "space_group": "P4/mmm", "property": "spin–orbit splittings at the band edges", "method": {"name": "r²SCAN with spin–orbit coupling", "program": "dft", "known_error": "In our tests on 11 semiconductors with no atom heavier than tellurium, r²SCAN's split-off energies were typically 5% under the measured ones (in Carrier and Wei, arXiv:cond-mat/0403409), while its gaps are usually too narrow, and its spin splittings have had only one test against measurement (Sakano et al., arXiv:1205.3005)."}, "notes": ["The bands, and so the gap, were made self-consistent with spin–orbit coupling, with no atom moved.", "The crystal has an inversion, which with time reversal keeps every level twofold, so no band's spins are split.", "The remaining notes are on the crystal's structure and ground state.", "Without spin–orbit coupling, the gap in r²SCAN of a halide of Tl or Pb is typically about 10% too narrow.", "With spin–orbit coupling a gap in r²SCAN is usually too narrow, so it needn't be nearer the real one than the gap without."], "values": {"r²SCAN_gap_without_the_coupling_eV": 3.6, "r²SCAN_gap_with_the_coupling_eV": 3.48, "valence_top_at": "R", "conduction_bottom_at": "Z", "valence_spin_splitting_meV": 0, "valence_spin_splitting_coefficient_α_eV_Å": 0, "conduction_spin_splitting_meV": 0, "conduction_spin_splitting_coefficient_α_eV_Å": 0}, "structure": {"cell": {"a": 3.954, "c": 5.757}, "sites": [["Pb", "1a", 0, 0, 0], ["Cd", "1d", 0.5, 0.5, 0.5], ["F", "4i", 0, 0.5, 0.2712]], "relaxed_in": "r²SCAN", "starting_structure": "a calculated one, made by putting other elements into a structure from the Materials Project or the Crystallography Open Database and relaxing it with the learned potential PET-OMat"}, "ground_state": {"method": "r²SCAN", "program": "dft", "energy_above_hull_meV_per_atom": 21, "magnetic_order": "none"}, "notes_on_the_results": {"notes": ["Without the coupling, neither edge is a threefold level that lies clear of the other bands, so no split-off energy is given.", "The remaining notes are on the crystal's structure and ground state.", "The crystal's relaxation began in space group I4/mcm with 12 atoms in the primitive cell, and ended within 0.03 Å of the higher symmetry of space group P4/mmm."]}, "run_times": {"this_property": ["r²SCAN+SOC single point with band energies (6 atoms, 96 k-points, with a search for the band edges over many further k-points): 5 s on 16 vCPUs (Intel Xeon)."]}}